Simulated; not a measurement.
{"formula": "Ga2(HPO3)3·4H2O", "space_group": "P2_1", "property": "orbital make-up of the electronic states", "method": {"name": "r²SCAN, with Löwdin's projections of the states", "program": "our DFT code", "known_error": "In our tests on 61 crystals, our DFT code and VASP agreed within 0.05 eV on a centre and 1 point on a share nine times in ten, but another choice of orbitals often changes a share by 10 to 60% of itself, and typically moves a centre by 0.1 eV, or by 0.3 for an early metal's d and 0.7 for a metal's p."}, "notes": ["Our DFT code projects the states on free atoms' orbitals, made orthogonal by Löwdin's method, and our own script averages over energy, so counts and shares are approximate.", "A shell's centre is the mean energy of the middle 80% of its filled states, over all its element's atoms, and its marks are the means around their 10% and 90% points. Its count includes its share of the bonds, so a formally empty shell has one too.", "What a shell has below the lowest energy that is counted, as in the 2s bands of N, O and F, is left out, so its count can be short.", "Energies are from the valence-band top, and states are counted down to −12 eV, or −17 for Ga 4s. A shell may have gaps between its marks, so its centre is a mean and needn't be a level. Weight in a distant band can pull a mark far out, and the centre too.", "The shares of the highest filled and the lowest empty state are means over any states that are degenerate with them. Those within 0.3 eV can differ, since a flatter band nearby can outweigh that state.", "The rest of the states lies in shells that aren't named, such as most elements' outer s, or in no orbital, as between the atoms.", "The remaining notes are on the crystal's structure and ground state.", "The gap in r²SCAN is typically 20 to 30% too narrow, by our tests."], "structure": {"cell": {"a": 7.648, "b": 10.021, "c": 8.148, "beta": 110.85}, "sites": [["Ga", "2a", 0.0668, 0, 0.0237], ["Ga", "2a", 0.4131, 0.7708, 0.6217], ["H", "2a", 0.0426, 0.7337, 0.4554], ["H", "2a", 0.1055, 0.1603, 0.3684], ["H", "2a", 0.1235, 0.8228, 0.3363], ["H", "2a", 0.1594, 0.5922, 0.2949], ["H", "2a", 0.2337, 0.4513, 0.2478], ["H", "2a", 0.2576, 0.24, 0.5117], ["H", "2a", 0.2655, 0.0274, 0.6011], ["H", "2a", 0.2745, 0.9462, 0.7719], ["H", "2a", 0.3467, 0.6732, 0.0793], ["H", "2a", 0.3857, 0.3115, 0.9259], ["H", "2a", 0.4729, 0.4584, 0.7914], ["P", "2a", 0.2221, 0.7191, 0.9173], ["P", "2a", 0.2548, 0.2762, 1.0019], ["P", "2a", 0.4542, 0.9711, 0.3421], ["O", "2a", 0.0393, 0.6435, 0.8774], ["O", "2a", 0.0856, 0.3661, 0.919], ["O", "2a", 0.1281, 0.5134, 0.22], ["O", "2a", 0.1532, 0.7495, 0.4213], ["O", "2a", 0.1506, 0.1814, 0.4938], ["O", "2a", 0.1999, 0.8698, 0.931], ["O", "2a", 0.2151, 0.1297, 0.9554], ["O", "2a", 0.241, 0.9736, 0.2612], ["O", "2a", 0.3102, 0.6897, 0.7806], ["O", "2a", 0.3274, 0.9528, 0.6784], ["O", "2a", 0.3429, 0.304, 0.1997], ["O", "2a", 0.4655, 0.5964, 0.5526], ["O", "2a", 0.4841, 0.3462, 0.5427]], "relaxed_in": "r²SCAN", "starting_structure": "a measured one from the Crystallography Open Database"}, "values": {"filled_shells": {"Ga 4s": {"electrons_per_atom": 0.5, "centre_eV": -7.25, "lower_mark_eV": -9.0, "upper_mark_eV": -3.9}, "Ga 4p": {"electrons_per_atom": 0.8, "centre_eV": -4.79, "lower_mark_eV": -7.4, "upper_mark_eV": -1.9}, "H 1s": {"electrons_per_atom": 0.5, "centre_eV": -5.2, "lower_mark_eV": -7.9, "upper_mark_eV": -0.7}, "P 3p": {"electrons_per_atom": 1.5, "centre_eV": -4.93, "lower_mark_eV": -7.1, "upper_mark_eV": -2.6}, "O 2p": {"electrons_per_atom": 5.0, "centre_eV": -2.81, "lower_mark_eV": -7.1, "upper_mark_eV": -0.5}}, "shares_within_0.3_eV_of_the_valence_band_top_percent": {"O 2p": 96, "H 1s": 2, "the rest": 2}, "shares_within_0.3_eV_of_the_conduction_band_bottom_percent": {"Ga 4s": 24, "H 1s": 24, "O 2p": 8, "P 3p": 8, "Ga 4p": 4, "the rest": 33}, "shares_of_the_highest_filled_state_percent": {"O 2p": 96, "H 1s": 2, "the rest": 1}, "shares_of_the_lowest_empty_state_percent": {"Ga 4s": 27, "H 1s": 26, "O 2p": 7, "P 3p": 5, "Ga 4p": 1, "the rest": 34}}, "ground_state": {"method": "r²SCAN", "program": "our DFT code", "energy_above_hull_meV_per_atom": 3, "magnetic_order": "none"}, "run_times": {"this_property": ["Our DFT code, r²SCAN single point with density of states (58 atoms, 48 k-points, 384-point k-mesh for the density of states): 9.6 min on 16 vCPUs (Intel Xeon)."]}}